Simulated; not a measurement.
{"formula": "Tm(OH)2Cl", "space_group": "P2_1/m", "property": "one free layer's structure and bands, and the energy to peel it off the crystal", "method": {"name": "r²SCAN+rVV10, with HSE06 for the gap that is marked so", "program": "our DFT code", "known_error": "In our tests its exfoliation energies lay within the wide scatter of measurements for three crystals and 35% under the one measurement for a fourth, the gaps of 11 monolayers were on average a fifth narrower than tunnelling spectra give on a substrate (which itself narrows them), and the ionisation energies of three dichalcogenides were within 0.15 eV of the usual values on a substrate, so that with the narrow gaps their affinities came out 0.4 to 0.6 eV too large, while wide-gap BN's ionisation energy was 1.5 eV too small. Those tests were all without HSE06."}, "notes": ["The layers touch through hydrogen atoms and may be held by hydrogen bonds, which hold none of the crystals in our tests.", "The band edges leave out the 4f levels of Tm, which may really lie in the gap and set the ionisation energy or the affinity.", "The layer's values leave out spin–orbit coupling.", "The shortest contact between the crystal's layers is H–Cl.", "The layer was relaxed with about 14 Å of vacuum between its images, keeping its symmetry, and wasn't tested for distortions or unstable vibrations. Its cell is converged to about 0.3% by its stress, with any steps made between relaxations in fixed cells.", "The space group and the ground state are the bulk crystal's, as are the sizes of the errors in the later notes, though their warnings about the method hold for the layer too.", "The remaining notes are on the crystal's structure and ground state.", "Tm is calculated as trivalent, with its 4f electrons held in the core, so their moment and levels are left out. Its PAW file is pslibrary's, regenerated with an added f projector that was set by agreement with VASP.", "Tm's empty 4f level may really lie below the conduction band, and narrow the gap.", "The gap in r²SCAN+rVV10 is usually too narrow, unless a real 4f level lies inside it."], "caution": "Some of these results are doubtful; see the notes after them.", "structure": {"free_layer": {"layer_group_in_its_standard_setting": "p2_1/m11", "cell": {"a": 3.48, "b": 6.141, "gamma": 90.0}, "columns": ["element", "x", "y", "height_Å"], "atoms": [["Tm", 0.75, 0.2537, -0.695], ["Tm", 0.25, 0.7463, 0.695], ["O", 0.25, 0.9947, -1.038], ["O", 0.75, 0.6316, -0.567], ["O", 0.25, 0.3684, 0.567], ["O", 0.75, 0.0053, 1.038], ["H", 0.25, 0.9496, -1.962], ["H", 0.75, 0.6819, -1.478], ["H", 0.25, 0.3181, 1.478], ["H", 0.75, 0.0504, 1.962], ["Cl", 0.25, 0.3866, -2.634], ["Cl", 0.75, 0.6134, 2.634]], "relaxed_in": "r²SCAN+rVV10"}, "bulk_crystal": {"cell": {"a": 6.102, "b": 3.512, "c": 6.523, "beta": 105.54}, "sites": [["Tm", "2e", 0.2183, 0.25, 0.3917], ["O", "2e", 0.0454, 0.25, 0.6603], ["O", "2e", 0.6048, 0.25, 0.408], ["H", "2e", 0.1375, 0.25, 0.8066], ["H", "2e", 0.6255, 0.25, 0.2658], ["Cl", "2e", 0.7281, 0.25, 0.9256]], "relaxed_in": "r²SCAN+rVV10", "starting_structure": "a measured one from the Crystallography Open Database"}}, "values": {"exfoliation_energy_meV_per_Å2": 50.4, "exfoliation_energy_meV_per_atom": 90, "layer_band_gap_eV": 4.99, "layer_gap_is_direct": true, "layer_valence_top_at": "Γ", "layer_conduction_bottom_at": "Γ", "layer_band_gap_hse06_eV": 5.78, "layer_ionisation_energy_eV": 7.59, "layer_electron_affinity_eV": 2.6, "layer_magnetic_order_without_4f_moments": "none", "layer_thickness_between_outermost_nuclei_Å": 5.27, "layer_strain_when_freed_percent": {"least": -0.9, "greatest": 0.6}, "layer_spacing_in_the_crystal_Å": 6.28, "shortest_contact_between_layers_Å": 2.46}, "ground_state": {"method": "r²SCAN+rVV10", "program": "our DFT code", "energy_above_hull_meV_per_atom": 0, "magnetic_order_without_4f_moments": "none"}, "notes_on_the_results": {"notes": ["Where the edges lie is less sure than the gap, since other valleys may come close.", "In HSE06, by our DFT code, at the same positions and without spin–orbit coupling, the layer's gap is 5.78 eV, direct or nearly so. The crystal's gap in HSE06 is 6.27 eV."]}, "run_times": {"this_property": ["Our DFT code, r²SCAN+rVV10 single point, 7 runs (12 atoms): from 8 s (28 k-points, cell with vacuum) to 10 s (140 k-points) on 4 vCPUs (AMD EPYC), summing to 66 s.", "Our DFT code, r²SCAN+rVV10 single point (12 atoms, 140 k-points): 5 s on 16 vCPUs (AMD EPYC).", "Our DFT code, r²SCAN+rVV10 relaxation in a fixed cell, 5 runs (12 atoms): from 7 s (28 k-points, cell with vacuum, 5 steps) to 21 s (28 k-points, cell with vacuum, 6 steps) on 16 vCPUs (AMD EPYC), summing to 61 s.", "Our DFT code, r²SCAN+rVV10 single point with band energies (12 atoms, 28 k-points, bands at 80 k-points, cell with vacuum): 9 s on 16 vCPUs (AMD EPYC).", "Our DFT code, r²SCAN+rVV10 single point with band energies (12 atoms, 28 k-points, bands at 12 k-points, cell with vacuum): 12 s on 4 vCPUs (AMD EPYC).", "Our DFT code, HSE06 single point with band energies (12 atoms, 18 k-points, bands at 2 k-points, cell with vacuum): 76 s on 16 vCPUs (AMD EPYC).", "Our DFT code, HSE06 single point (12 atoms, 48 k-points): 18 s on 16 vCPUs (AMD EPYC).", "Together these used 50 vCPU-minutes."]}}